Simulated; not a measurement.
{"formula": "MgFe2I8", "space_group": "C2/m", "property": "magnetic ground state among collinear orders", "method": {"name": "r²SCAN+U+rVV10 (U = 2.5 eV on Fe)", "program": "dft", "known_error": "On oxides and halides with a U in our tests, it told rightly whether a magnet has a net moment or is an antiferromagnet in 158 of 184, missed measured ordered moments by 0.3 μB on average, and gave an order to 10 of 11 that really have none. Its competing phases and elements may have used any of our builds. Put on one zero, their energies agreed within 0.13 meV per atom in nine of ten, but about one magnetic run in fifty ended in another state."}, "notes": ["The moments are spins alone, and a site's is that within a sphere whose radius is about 0.4 of its atom's shortest bond.", "A label such as I1 counts that element's sites, in the structure's order.", "The values with spin–orbit coupling rest on a further run, with no atom moved and the spins started along c. All the others leave it out.", "In our tests on five chlorides and bromides, the gap in r²SCAN with a U was up to 1.5 eV too narrow.", "With spin–orbit coupling a gap in r²SCAN+U+rVV10 is usually too narrow, so it needn't be nearer the real one than the gap without."], "caution": "Some of these results are doubtful; see the notes after them.", "values": {"magnetic_order": "antiferromagnetic", "kind_of_order_is_decided_in_this_method": true, "net_moment_μB_per_formula_unit": 0.0, "site_moments_μB": {"Fe": [3.8, -3.8], "I1": [0.11, -0.11], "I2": [0.15, -0.15], "I3": [0.11, -0.11]}, "with_spin_orbit": {"sizes_of_spin_moments_μB": {"Fe": 3.78}}, "without_it_on_the_same_k_points": {"sizes_of_spin_moments_μB": {"Fe": 3.8}}, "list_of_orders": [{"order": "the ground state's order (spins opposed in all of the Fe–Fe pairs at 5.13 Å, none at 5.23 Å and none at 6.85 Å)", "energy_meV_per_magnetic_atom": -26}, {"order": "spins opposed in all of the Fe–Fe pairs at 5.13 Å, all at 5.23 Å and none at 6.85 Å", "energy_meV_per_magnetic_atom": -23}, {"order": "spins opposed in none of the Fe–Fe pairs at 5.13 Å, all at 5.23 Å and all at 6.85 Å", "energy_meV_per_magnetic_atom": -22}, {"order": "spins opposed in half of the Fe–Fe pairs at 5.13 Å, all at 5.23 Å and none at 6.85 Å", "energy_meV_per_magnetic_atom": -22}, {"order": "parallel spins", "energy_meV_per_magnetic_atom": 0}]}, "structure": {"cell": {"a": 14.501, "b": 8.532, "c": 6.843, "beta": 92.29}, "sites": [["Mg", "2a", 0, 0, 0], ["Fe", "4i", 0.1732, 0, 0.6233], ["I", "4i", 0.1728, 0, 0.2477], ["I", "4i", 0.3389, 0, 0.7412], ["I", "8j", 0.0835, 0.2371, 0.7585]], "relaxed_in": "r²SCAN+U+rVV10 (U = 2.5 eV on Fe)", "starting_structure": "a calculated one from the Alexandria database"}, "ground_state": {"method": "r²SCAN+U+rVV10", "program": "dft", "energy_above_hull_meV_per_atom": 84}, "notes_on_the_results": {"notes": ["By their coarse meshes of k-points, the list's energies can be several meV off.", "The crystal's relaxation moved far from the starting structure.", "Spins are opposed in all of the Fe–Fe pairs at 5.13 Å and in none at 5.24 Å. The spins form alternating (010) layers, 4.3 Å apart.", "This is the lowest state found from 18 collinear starts. The list's distances and energies, per Fe, are from rougher runs with fewer k-points, on the structure relaxed from parallel spins. With the two compared states relaxed and with the full k-points, this state lies 28 meV per Fe below parallel spins. The list leaves out further states, from −18.3 up.", "The ground state's band edges weren't searched for again with spin–orbit coupling, so its gap with that may be too wide."]}}